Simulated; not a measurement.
{"material": "amorphous SiO₂/largely crystalline HfO₂ with an oxide layer of 50% Ge and 50% Ra", "family": "dipole layers between amorphous silica and largely crystalline hafnia", "design": {"dopant": "Ra", "codopant": "Ge", "share": 50}, "added_cations_1e14_per_cm2": {"Ge": 3.63, "Ra": 3.63}, "method": "Learned potentials made this structure. NEP89 quenched the two films, and PET-MAD relaxed them, and then, with every mass set to 25 u, melted the middle of the stack at 5000 K, held it at 3200 K for 4.5 ps, cooled it to 1400 K in 9 ps and then to 100 K, and relaxed it. r²SCAN at 500 eV (PAW, Γ point, dipole correction) then relaxed it for up to 12 steps, towards 0.12 eV/Å. Atoms tagged 0 stayed where the potentials put them, and those tagged 2 moved as one body. The undoped stacks' and crystalline oxides' values were calculated beforehand in the DFT code, with the same PAW files. A threshold shift is the vacuum step of a blank, which is the same stack with a layer of HfO₂, less this stack's.", "check_against_measurements": "This method missed its check: for six elements, differences between mean shifts were 0.32 V off, where 0.25 was allowed and predicting no change gives 0.44. That supports a large change's direction, and not its size. The other quantities are unchecked. No measured shift was compared for Ge. No measured shift was compared for Ra.", "limits": "There is no silicon channel, gate metal or fixed charge, and the layer was put at the interface by hand. The potentials have no explicit long-range electrostatics. PET-MAD's energies favour large dipoles more than r²SCAN's do, so it probably exaggerates differences between layers. The slab's free faces can set its gap. The melt's height is fixed by an assumed volume for each oxide, which the added thickness mostly repeats.", "note": "This is one small glass. Its step scatters from glass to glass by 0.6 to 1.2 V, depending on the layer, so only the mean of many is a prediction. A state's shares are as the DFT code divides it among the atoms, and another division would give other shares.", "zero_of_the_shifts": "The blank only adds HfO₂ to HfO₂, which should shift nothing, yet its vacuum step lies 0.26 ± 0.05 V from that of the stack with no layer, for an unknown cause. So the zero of these shifts is unsure by about that much, and those from the blank were mostly more negative than the measured ones.", "threshold_shift_of_all_cells_V": {"mean": -0.895, "standard_error": 0.082, "cells": 118, "mean_from_the_stack_with_no_layer": -0.644}, "r2SCAN": {"vacuum_step_hafnia_less_silica_eV": -0.217, "slab_gap_eV": 3.381, "highest_filled_state_shares": {"Si": 0.0, "O": 0.94, "Hf": 0.04, "Ge": 0.0, "Ra": 0.02}, "lowest_empty_state_shares": {"Si": 0.04, "O": 0.63, "Hf": 0.03, "Ge": 0.15, "Ra": 0.14}, "threshold_shift_V": -1.624, "largest_force_left_eV_per_angstrom": 0.126, "dopants": {"Ge": {"effective_coordination_number": 3.95, "oxygen_bond_angstrom": 1.764, "share_of_its_oxygens_on_Si": 0.15, "share_of_its_oxygens_on_Hf": 0.46}, "Ra": {"effective_coordination_number": 5.02, "oxygen_bond_angstrom": 2.771, "share_of_its_oxygens_on_Si": 0.28, "share_of_its_oxygens_on_Hf": 0.5}}, "Si_O_Si_bridges": 46, "oxygens_on_one_Si": 4, "O_O_bonds": 0}, "structure_from_the_learned_potentials": {"cell_angstrom": [10.5, 10.5, 30.0], "elements": "Si O O O O Si Si O O O Si O Si O O Si Si O Si Si O O O O O O O Si O O Si O O O O O O O Si O Si Si O O Si O Si O O O O Si O O O O Si O O O Si O O Si O O Si O O Si Si Si O O O O Hf O O Hf Hf O O O O O Hf O O O O O Hf O O O Hf O O O O O O Hf O O Hf Hf Hf O O O O O Hf O O Hf Hf Hf O O Hf O O Hf O O O O Hf Hf O O Hf O Hf O Hf Hf O Hf Hf O O O O O Ge Ra Ra Ge Ra O O Ge O O O Ra Ge O O O", "tags": "11111010010010001101010101001101001111001001101010010010000111100101101111211121121112111212112221221111212212122111111222222121212211222212222211111111111111111111", "positions_angstrom": [[8.436, 2.733, 12.841], [7.448, 8.611, 14.857], [1.461, 8.271, 11.454], [8.03, 0.242, 10.322], [8.286, 4.361, 13.017], [1.683, 9.349, 6.056], [9.156, 6.889, 9.724], [3.358, 4.165, 8.652], [4.925, 0.256, 5.814], [8.68, 8.301, 10.333], [9.61, 0.079, 6.241], [5.833, 0.377, 8.281], [2.993, 2.015, 11.628], [0.012, 7.313, 8.933], [5.95, 8.423, 5.484], [5.747, 9.278, 8.551], [7.875, 1.844, 10.09], [2.054, 3.245, 12.146], [7.364, 8.308, 6.329], [5.809, 1.665, 11.989], [2.105, 6.207, 7.9], [0.292, 5.041, 12.804], [8.967, 1.576, 6.063], [9.397, 2.043, 13.892], [4.511, 8.769, 7.605], [5.658, 8.787, 10.075], [7.072, 8.589, 7.912], [4.584, 9.181, 6.011], [3.778, 8.572, 11.865], [2.268, 0.548, 11.979], [1.116, 0.447, 8.361], [4.365, 2.249, 12.443], [8.209, 4.13, 6.753], [3.106, 8.949, 5.333], [8.862, 6.852, 13.435], [2.608, 6.046, 12.426], [6.334, 2.2, 10.534], [5.549, 0.083, 11.917], [8.014, 2.541, 6.985], [8.266, 6.064, 8.653], [8.771, 8.422, 13.903], [0.682, 6.831, 7.528], [0.907, 7.991, 6.45], [8.375, 9.417, 12.671], [5.309, 9.036, 11.623], [1.533, 2.036, 8.346], [8.851, 9.656, 11.16], [8.243, 2.182, 8.557], [1.526, 4.997, 10.304], [2.145, 10.183, 7.368], [6.48, 2.259, 6.577], [1.366, 9.882, 11.185], [10.131, 0.107, 7.798], [10.202, 5.732, 6.872], [6.924, 2.091, 13.074], [7.892, 6.78, 6.159], [8.597, 5.654, 7.103], [3.987, 2.076, 7.386], [8.492, 9.428, 5.921], [9.233, 5.887, 10.983], [1.612, 4.804, 11.921], [3.422, 6.684, 10.066], [8.818, 2.534, 11.232], [5.31, 1.259, 7.018], [0.48, 10.253, 5.362], [3.386, 2.005, 10.073], [3.064, 2.584, 8.584], [1.604, 10.202, 9.671], [5.067, 7.306, 15.426], [2.675, 5.5, 9.219], [2.834, 7.348, 11.442], [9.261, 5.559, 12.557], [0.228, 0.214, 21.016], [7.208, 2.72, 20.754], [1.998, 9.307, 22.853], [5.454, 8.111, 18.909], [7.203, 9.445, 19.24], [5.46, 0.171, 19.116], [8.997, 9.307, 22.852], [3.775, 9.405, 19.252], [1.976, 6.776, 20.505], [3.748, 8.981, 24.666], [3.689, 7.945, 20.717], [3.995, 4.263, 17.105], [9.039, 0.172, 19.102], [1.994, 1.334, 22.652], [0.098, 4.194, 19.089], [2.014, 5.272, 19.006], [3.761, 2.736, 20.796], [5.497, 4.055, 22.852], [2.855, 1.607, 15.93], [8.998, 4.059, 22.855], [5.483, 6.849, 20.54], [5.478, 2.871, 18.869], [3.747, 1.288, 24.606], [0.246, 6.54, 24.616], [3.749, 10.42, 23.135], [8.939, 5.442, 18.926], [7.248, 6.539, 24.611], [1.999, 4.059, 22.85], [1.971, 0.016, 19.182], [7.257, 0.235, 20.993], [5.503, 5.391, 19.11], [5.494, 1.525, 20.582], [0.25, 3.729, 24.665], [7.253, 7.919, 20.697], [5.497, 7.834, 24.242], [0.246, 10.422, 23.136], [7.264, 4.149, 19.341], [7.246, 3.729, 24.667], [0.375, 2.703, 20.432], [0.247, 8.982, 24.665], [8.995, 1.335, 22.655], [0.285, 7.992, 20.845], [3.754, 4.174, 19.353], [3.708, 5.445, 20.98], [9.107, 8.138, 18.922], [9.004, 1.57, 20.534], [9.012, 6.829, 20.53], [8.997, 7.835, 24.242], [8.999, 6.586, 22.658], [3.749, 6.538, 24.614], [5.497, 2.583, 24.241], [5.495, 1.334, 22.655], [0.247, 1.288, 24.608], [2.059, 1.482, 20.548], [7.246, 8.98, 24.666], [0.21, 5.439, 20.883], [5.495, 6.582, 22.658], [10.338, 10.258, 11.481], [8.998, 2.583, 24.241], [1.996, 7.836, 24.245], [7.276, 9.498, 17.323], [7.31, 5.422, 20.974], [0.248, 5.174, 23.142], [5.498, 9.305, 22.849], [3.748, 5.172, 23.14], [7.248, 1.288, 24.612], [0.24, 9.378, 19.398], [7.248, 5.171, 23.14], [1.996, 6.586, 22.661], [1.998, 2.584, 24.237], [7.249, 10.422, 23.138], [3.747, 3.73, 24.665], [5.501, 1.678, 16.325], [2.515, 2.493, 18.693], [1.911, 8.034, 18.804], [0.706, 3.656, 17.18], [4.228, 0.438, 16.133], [8.305, 1.21, 16.542], [7.39, 6.917, 16.882], [5.705, 8.571, 14.476], [2.741, 6.708, 16.461], [10.067, 8.808, 14.723], [3.691, 9.669, 17.154], [5.416, 3.272, 17.082], [6.996, 3.993, 17.091], [8.902, 2.913, 18.899], [4.831, 10.125, 14.653], [0.812, 0.478, 14.355], [1.624, 2.135, 17.199], [0.449, 0.893, 16.951], [6.008, 8.147, 12.769], [3.765, 0.175, 20.995]]}, "structure_after_r2SCAN": {"cell_angstrom": [10.5, 10.5, 30.0], "elements": "Si O O O O Si Si O O O Si O Si O O Si Si O Si Si O O O O O O O Si O O Si O O O O O O O Si O Si Si O O Si O Si O O O O Si O O O O Si O O O Si O O Si O O Si O O Si Si Si O O O O Hf O O Hf Hf O O O O O Hf O O O O O Hf O O O Hf O O O O O O Hf O O Hf Hf Hf O O O O O Hf O O Hf Hf Hf O O Hf O O Hf O O O O Hf Hf O O Hf O Hf O Hf Hf O Hf Hf O O O O O Ge Ra Ra Ge Ra O O Ge O O O Ra Ge O O O", "tags": "11111010010010001101010101001101001111001001101010010010000111100101101111211121121112111212112221221111212212122111111222222121212211222212222211111111111111111111", "positions_angstrom": [[8.526, 2.791, 12.837], [7.509, 8.122, 14.952], [1.578, 8.227, 11.386], [8.265, 0.242, 10.368], [8.354, 4.431, 13.043], [1.683, 9.349, 6.056], [9.171, 6.874, 9.747], [3.358, 4.165, 8.652], [4.925, 0.256, 5.814], [8.704, 8.269, 10.392], [9.61, 0.079, 6.241], [5.833, 0.377, 8.281], [3.085, 1.934, 11.611], [0.012, 7.313, 8.933], [5.95, 8.423, 5.484], [5.747, 9.278, 8.551], [7.95, 1.816, 10.112], [2.22, 3.215, 12.124], [7.364, 8.308, 6.329], [5.938, 1.506, 12.058], [2.105, 6.207, 7.9], [0.391, 4.928, 12.773], [8.967, 1.576, 6.063], [9.588, 2.144, 13.787], [4.511, 8.769, 7.605], [5.692, 8.824, 10.094], [7.072, 8.589, 7.912], [4.584, 9.181, 6.011], [3.882, 8.516, 11.909], [2.316, 0.498, 11.979], [1.116, 0.447, 8.361], [4.457, 2.054, 12.436], [8.209, 4.13, 6.753], [3.106, 8.949, 5.333], [9.259, 6.914, 13.419], [2.709, 5.991, 12.383], [6.381, 1.989, 10.555], [5.772, -0.1, 12.132], [8.014, 2.541, 6.985], [8.266, 6.064, 8.653], [8.798, 8.397, 13.976], [0.682, 6.831, 7.528], [0.907, 7.991, 6.45], [8.229, 9.309, 12.725], [5.447, 8.889, 11.707], [1.533, 2.036, 8.346], [8.889, 9.591, 11.294], [8.243, 2.182, 8.557], [1.547, 4.974, 10.294], [2.145, 10.183, 7.368], [6.48, 2.259, 6.577], [1.375, 9.837, 11.24], [10.131, 0.107, 7.798], [10.202, 5.732, 6.872], [7.029, 2.111, 13.071], [7.892, 6.78, 6.159], [8.597, 5.654, 7.103], [3.987, 2.076, 7.386], [8.492, 9.428, 5.921], [9.319, 5.85, 10.973], [1.716, 4.754, 11.903], [3.484, 6.656, 10.035], [8.832, 2.644, 11.193], [5.31, 1.259, 7.018], [0.48, 10.253, 5.362], [3.425, 1.952, 10.041], [3.064, 2.584, 8.584], [1.431, 10.231, 9.721], [5.293, 6.466, 15.334], [2.675, 5.5, 9.219], [2.939, 7.312, 11.438], [9.4, 5.563, 12.56], [0.921, -0.833, 21.425], [7.889, 1.67, 21.118], [2.698, 8.262, 23.258], [6.121, 7.021, 19.251], [7.949, 8.333, 19.636], [6.205, -0.91, 19.52], [9.696, 8.262, 23.256], [4.492, 8.39, 19.596], [2.669, 5.745, 20.908], [4.448, 7.936, 25.07], [4.376, 6.914, 21.07], [4.689, 3.266, 17.523], [9.718, -0.874, 19.497], [2.694, 0.29, 23.056], [0.78, 3.155, 19.517], [2.713, 4.243, 19.433], [4.456, 1.683, 21.19], [6.197, 3.01, 23.256], [3.391, 0.798, 16.264], [9.698, 3.014, 23.259], [6.156, 5.792, 20.926], [6.141, 1.787, 19.243], [4.447, 0.243, 25.01], [0.946, 5.495, 25.021], [4.449, 9.375, 23.54], [9.635, 4.402, 19.322], [7.948, 5.494, 25.016], [2.698, 3.014, 23.254], [2.664, -1.026, 19.581], [7.964, -0.827, 21.403], [6.195, 4.324, 19.526], [6.202, 0.461, 20.973], [0.95, 2.684, 25.069], [7.916, 6.856, 21.105], [6.197, 6.79, 24.646], [0.946, 9.377, 23.54], [7.974, 3.112, 19.696], [7.946, 2.684, 25.071], [1.067, 1.656, 20.86], [0.946, 7.938, 25.069], [9.695, 0.29, 23.059], [0.993, 6.94, 21.29], [4.44, 3.124, 19.755], [4.41, 4.404, 21.389], [9.814, 7.095, 19.395], [9.694, 0.519, 20.926], [9.693, 5.761, 20.932], [9.696, 6.79, 24.647], [9.698, 5.541, 23.062], [4.449, 5.494, 25.018], [6.197, 1.538, 24.646], [6.195, 0.289, 23.06], [0.947, 0.244, 25.012], [2.751, 0.435, 20.947], [7.945, 7.935, 25.07], [0.896, 4.386, 21.29], [6.195, 5.537, 23.062], [10.385, 10.074, 11.761], [9.697, 1.539, 24.645], [2.696, 6.791, 24.65], [8.031, 8.309, 17.714], [8.015, 4.358, 21.372], [0.948, 4.129, 23.547], [6.198, 8.26, 23.254], [4.448, 4.128, 23.545], [7.948, 0.243, 25.017], [0.936, 8.314, 19.834], [7.948, 4.126, 23.544], [2.696, 5.541, 23.065], [2.697, 1.539, 24.642], [7.948, 9.377, 23.543], [4.447, 2.685, 25.07], [6.066, 0.662, 16.625], [3.126, 1.485, 19.096], [2.553, 6.978, 19.188], [1.383, 2.749, 17.542], [4.664, -0.444, 16.409], [8.898, 0.07, 16.97], [7.538, 5.964, 16.961], [5.82, 7.846, 14.475], [3.281, 5.561, 16.955], [9.941, 9.146, 14.768], [4.394, 8.772, 17.52], [6.072, 2.213, 17.471], [7.64, 2.962, 17.47], [9.616, 1.873, 19.317], [4.889, 9.326, 14.81], [1.016, 0.683, 14.488], [2.214, 1.172, 17.597], [1.046, -0.034, 17.286], [6.074, 7.763, 12.695], [4.471, -0.875, 21.375]]}, "run_times": ["melt and quench of 2 cells with the learned potential PET-MAD, 64 runs (164 atoms): 2,034 to 4,594 s each on 4 vCPUs (AMD EPYC, Intel Xeon).", "r²SCAN relaxation, 128 runs (164 atoms): 271 to 3,019 s each on 16 vCPUs (AMD EPYC, Intel Xeon).", "HSE06 single point, 4 runs (164 atoms): 438 to 837 s each on 16 vCPUs (AMD EPYC, Intel Xeon)."]}